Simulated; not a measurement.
{"formula": "AgCrTiSe4", "space_group": "Ima2", "property": "band gap and magnetic moments under pressure", "method": {"name": "r²SCAN, from cells of slightly less and more volume with the shape and atoms relaxed, at 0 K", "program": "dft", "known_error": "In our tests of r²SCAN on nine mostly stiff crystals without moments, the gap's dE/d ln V was on average 1.0 eV from the measured one and its dE/dP 7 meV per GPa, though a soft crystal's error per GPa can be many times that, and those tests say nothing of a magnet's slopes."}, "notes": ["The remaining notes are on the crystal's structure and ground state.", "r²SCAN can choose the wrong magnetic order, or give one to a crystal that really has none."], "caution": "Some of these results are doubtful; see the notes after them.", "values": {"gap_slope_with_pressure_meV_per_GPa": -44.9, "gap_slope_with_log_volume_eV": 3.16, "least_direct_gap_slope_with_log_volume_eV": 3.19, "log_moment_slope_with_log_volume": 0.52, "hydrostatic_bulk_modulus_GPa": 70.5}, "structure": {"cell": {"a": 7.717, "b": 10.744, "c": 7.555}, "sites": [["Ag", "4b", 0.25, 0.1236, 0], ["Cr", "4a", 0, 0, 0.4944], ["Ti", "4b", 0.25, 0.746, 0.2248], ["Se", "4b", 0.25, 0.5104, 0.2183], ["Se", "4b", 0.25, 0.5143, 0.7736], ["Se", "8c", 0.0214, 0.7386, 0.9888]], "relaxed_in": "r²SCAN", "starting_structure": "a calculated one, made by putting other elements into a structure from the Materials Project or the Crystallography Open Database and relaxing it with the learned potential PET-OMat"}, "ground_state": {"method": "r²SCAN", "program": "dft", "energy_above_hull_meV_per_atom": 12, "band_gap_eV": 0.22, "magnetic_order": "antiferromagnetic"}, "notes_on_the_results": {"notes": ["With 1% less and more volume (steps of 0.01 in ln V), and the shape and atoms relaxed, in the same magnetic order, the pressure changes by +0.72 and −0.69 GPa, which is a bulk modulus of 70.5 GPa. Each 1% of volume changes a by 0.30%, b by 0.33% and c by 0.36%.", "The r²SCAN gap changes by −31 meV when squeezed and by +33 meV when stretched, so dE/d ln V is 3.16 eV and dE/dP is −44.9 meV per GPa.", "The least direct gap changes by −32 meV when squeezed and by +31 meV when stretched, so its dE/d ln V is 3.19 eV and its dE/dP is −45.3 meV per GPa.", "The integral of the spin density's size, which is 0.53 μB per atom, changes by −0.51% when squeezed and by +0.52% when stretched, so d ln m/d ln V is 0.52.", "Its elastic constants didn't settle whether the structure is mechanically stable, and these results are for it with its symmetry kept.", "The remaining notes are on the crystal's structure and ground state.", "Calculated moments can open a gap as narrow as this crystal's in one that is really a metal, as r²SCAN's do in TaSe₂, though a real gap may also be wider."]}, "run_times": {"this_property": ["r²SCAN relaxation in a fixed cell, 6 runs (28 atoms, 72 k-points, spin-polarised): from 70 s (1 step) to 3.5 min (5 steps) on 16 vCPUs (AMD EPYC), summing to 16 min.", "r²SCAN single point with band energies, 3 runs (28 atoms, 72 k-points, spin-polarised): from 85 s to 2.9 min (both of those: bands at 75 k-points) on 16 vCPUs (AMD EPYC), summing to 6.8 min.", "Together these used 6.0 vCPU-hours."]}}